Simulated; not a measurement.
{"formula": "Rb3InNp3S8", "space_group": "R-3m", "property": "Mössbauer parameters", "of": {"nucleus": "237Np"}, "method": {"name": "r²SCAN+rVV10", "program": "dft", "known_error": "In our tests its isomer shifts missed 6 measured ones by 6 mm/s on average, of a range of 92."}, "notes": ["The parameters are for atoms at rest. They are calculated with harder PAW data than usual. Velocities are for the γ ray of 59.54 keV. The coupling is eQVzz, for the ground level's tabulated quadrupole moment Q of +3886 mb (Stone, IAEA, INDC(NDS)-0833, 2021).", "The isomer shift is against NpAl₂, from the density at the nucleus by a straight line that is fitted to the measured shifts of 6 sites. So few sites, of which only one is in a metal, make the known error itself unsure. The one of Np(VI) was missed by 16 mm/s when it was left out of the fit. We haven't compared this nucleus's calculated couplings with measured ones.", "Spin–orbit coupling is left out, which can move the gradients at and beside In and Np. In our tests it moved some heavy elements' by next to nothing, and Bi's in Bi₂Se₃ by over half.", "The gradients are those of the magnetic state, whose order, uneven filling of the orbitals or slight distortion can give a site a gradient or an asymmetry that the structure's symmetry forbids.", "The remaining notes are on the crystal's structure and ground state.", "A partly filled 5f shell has several states in r²SCAN, and a calculation can end in one that is up to 0.1 eV per atom above the lowest, with another gap and another ranking of the magnetic orders.", "The ground state's moments on neptunium are the spins alone, without the orbital moments that spin–orbit coupling brings. The real moments on neptunium, and their order, may be quite different, or they may vanish.", "r²SCAN puts the filled 5f levels of neptunium too high and the empty ones too low, which can close a gap, and then makes its magnetic order unreliable.", "r²SCAN+rVV10 can give a metal moments that are too large, or that the real one lacks, and can choose the wrong order."], "caution": "The crystal's structure or ground state is in some doubt; see the notes after the results.", "values": {"sites": {"Np": {"isomer_shift_mm_per_s": 12, "quadrupole_coupling_mm_per_s": null}}}, "structure": {"cell": {"a": 8.056, "c": 23.299}, "sites": [["Rb", "9d", 0.5, 0, 0.5], ["In", "3a", 0, 0, 0], ["Np", "9e", 0.5, 0, 0], ["S", "6c", 0, 0, 0.2682], ["S", "18h", 0.1623, 0.8377, 0.0633]], "relaxed_in": "r²SCAN+rVV10", "starting_structure": "a calculated one from the Alexandria database"}, "ground_state": {"method": "r²SCAN+rVV10", "program": "dft", "energy_above_hull_meV_per_atom": 50, "magnetic_order": "ferromagnetic", "kind_of_order_is_decided_in_this_method": false}, "notes_on_the_results": {"notes": ["At Np the calculation gives a quadrupole coupling eQVzz of +21.71 mm/s, from Vzz = +11.1 at 53° to its shortest bond (to S) and η = 0.56, with Vzz in 10²¹ V/m².", "No quadrupole coupling is given as a value, since the f shell may be partly filled, and this calculation can't be relied on for which of its orbitals are filled.", "No hyperfine field is given, since at Np it usually comes mostly from the 5f electrons' orbital moment, which needs spin–orbit coupling.", "The remaining notes are on the crystal's structure and ground state.", "The magnetic order is undecided, since the lowest states are too close to rank with confidence."]}, "run_times": {"this_property": ["r²SCAN+rVV10 single point with electric field gradients, 2 runs (15 atoms, spin-polarised, 800 eV cutoff): 4.3 min (6×6×6 k-mesh) and 6.7 min (448 k-points) on 16 vCPUs (Intel Xeon)."]}}